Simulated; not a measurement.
{"step": "In–O + H₂ → In–H + H–O", "site": "one of the stack's own In–O bonds", "place": "3.3 Å into the amorphous InGaZnO₄ from interface 2, amorphous InGaZnO₄ over amorphous Al₂O₃", "stack": "amorphous Al₂O₃ on amorphous InGaZnO₄", "series": ["the reactions of one bond (at In22–O77, one of the stack's own In–O bonds) in a stack of amorphous Al₂O₃ on amorphous InGaZnO₄, by the reagent", "the step X–Y + H₂ → X–H + H–Y (X and Y are the bond's own atoms), at the bonds of one interface in a stack of amorphous Al₂O₃ on amorphous InGaZnO₄, at interface 2, amorphous InGaZnO₄ over amorphous Al₂O₃"], "model": "The clean cell has 270 atoms and is 11.0 × 11.0 Å in the plane. It repeats 14 Å of amorphous InGaZnO₄ and 11 Å of amorphous Al₂O₃, with no vacuum. The periodic stack has 14 Å of amorphous InGaZnO₄ and 11 Å of amorphous Al₂O₃, with two abrupt interfaces and no hydrogen. Both glasses were melted and quenched together, with walls to keep their cations from mixing, on the learned potential NEP89, and then annealed on the learned potential PET-MAD, while a restraint kept the layers from polarising along the normal. This one was chosen from 8 that r²SCAN relaxed, by their energies, gaps, built-in fields and odd coordinations. r²SCAN aged it by keeping whichever of 630 local disturbances lowered it, and relaxed its atoms and its period at a fixed area. The disorder of so small a cell leaves a built-in field of about 0.4 V/nm in the amorphous InGaZnO₄, in r²SCAN. It is one model of many possible local structures.", "method": "Plane-wave PAW DFT in our DFT code, with waves that fade out about a cutoff of 510 eV and end at 561, the one k-point (¼, ¼, ¼) and 0.01 eV of Gaussian smearing. A model of springs sketched routes for this step, with its possible partners and the sides from which they meet. A learned potential followed those, and proposed 2 routes. The meta-GGA r²SCAN took a single point at each one's top, and relaxed the ends of each, with all atoms free in a fixed lattice. It ran a climbing-image nudged elastic band of five inner images on 1 of them. The screened hybrid HSE06 then relaxed that route's ends and band again. The values in the double range-separated hybrid HISS are single points on HSE06's structures. The values in r²SCAN+rVV10 and the GGA RPBE are single points on r²SCAN's structures. The periodic images of each stage's fitted dipole are removed by this study's own model of layered dielectrics. Every functional's start, top and end were solved with a search for lower electronic states. This is one step at one site of one model, and another mechanism can be lower. The energies have no vibrations, tunnelling or temperature.", "known_errors": "Against 10 measured activation energies of H₂'s reaction with dangling bonds and of the H's loss, with zero-point terms, HSE06 was 0.35 eV off on average (16% of their size). That missed our marks, but beat predicting no change between like cases. The others' mean misses were: HISS 0.36 eV (17%), r²SCAN 0.39 eV (18%). At the Si and Ge of a channel, its barriers counted from H₂ in the gas were on average 0.33 eV too low (21%), and its energies to free an H atom 0.48 eV too high (18%). Some of the measured barriers count from H₂ dissolved in the oxide, which could move that first error by 0.1 eV (6%) either way. Those are all in Si, SiGe, SiC or SiO₂, and no other material's, passivant's or step's energy was checked. In 162 cases drawn at random, a wider search from another seed found a top over 0.1 eV lower in r²SCAN for 11, by up to 1.05 eV (65% of its barrier). In 124 cases, VASP's r²SCAN barrier on the same structures differed by 0.01 eV on average (0.9%).", "notes": ["In HSE06 and r²SCAN an atom over 5 Å away moves by over 0.4 Å between the ends, so the energies may include a change in the stack itself.", "In r²SCAN another route's end, with the products placed otherwise, lies 0.25 eV under this one's, so the barrier from there is that much higher.", "The two paths differ in whether In38–O138 and In37–O72 change, so some of the functionals' spread may come from that."], "conventions": "The reaction energy is the end's less the start's. Each is this route's own local minimum, with the reactants or the products side by side, and their lowest form can lie well under it. Atoms keep their numbers in the clean stack, but for added ones and the site's own H, which follow those, and z runs across the layers. Each near atom is given in one periodic image, so a bond may cross the cell's edge. An IAO charge is an atom's charge in our DFT code's intrinsic atomic orbitals.", "bonds_in_HSE06": {"broken": ["Ga10–O129", "In22–O65", "In22–O77", "In24–O248", "In31–O117", "In37–O100", "In38–O138", "In39–O72", "Zn41–O81", "Zn43–O104", "H271–H272"], "formed": ["Ga10–O74", "Ga18–O129", "In22–H271", "In24–O110", "In24–O231", "In37–O72", "In37–O218", "In39–O117", "Zn43–O85", "Zn44–O104", "O77–H272"]}, "barrier_eV": {"HSE06": 0.95, "HISS": 1.05, "r²SCAN": 1.01, "r²SCAN+rVV10": 1.0, "RPBE": 1.01}, "reverse_barrier_eV": {"HSE06": 0.29, "HISS": 0.34, "r²SCAN": 0.21, "r²SCAN+rVV10": 0.19, "RPBE": 0.11}, "reaction_energy_eV": {"HSE06": 0.66, "HISS": 0.71, "r²SCAN": 0.8, "r²SCAN+rVV10": 0.81, "RPBE": 0.9}, "eV over the neutral site alone and H₂ in the gas": {"start": {"HSE06": 0.37, "HISS": 0.31, "r²SCAN": 0.26, "r²SCAN+rVV10": 0.13, "RPBE": 0.67}, "top": {"HSE06": 1.32, "HISS": 1.36, "r²SCAN": 1.27, "r²SCAN+rVV10": 1.13, "RPBE": 1.68}, "end": {"HSE06": 1.02, "HISS": 1.02, "r²SCAN": 1.06, "r²SCAN+rVV10": 0.94, "RPBE": 1.58}}, "agreement_of_the_functionals": {"spread_of_the_barrier": "0.10 eV, or 11% of HSE06's barrier", "all_give_the_reaction_energy_one_sign": true}, "paths": {"HSE06": {"distance_along_it_angstrom": [0.0, 0.31, 1.63, 3.8, 5.52, 6.98, 8.58], "uncorrected_energy_eV": [0.0, 0.03, 0.09, 0.73, 0.95, 0.78, 0.66], "lengths_angstrom": {"Ga10–O74": [2.85, 2.85, 2.92, 2.94, 2.84, 2.76, 2.22], "Ga10–O129": [2.02, 2.02, 2.06, 2.09, 2.12, 2.19, 3.13], "Ga18–O129": [2.83, 2.83, 2.85, 2.83, 2.81, 2.79, 2.15], "In22–O65": [2.41, 2.43, 2.37, 2.32, 2.69, 3.12, 3.19], "In22–O77": [2.23, 2.23, 2.25, 2.68, 2.9, 3.19, 3.25], "In22–H271": [3.54, 3.58, 3.41, 2.79, 2.08, 1.8, 1.79], "In24–O110": [3.37, 3.37, 2.45, 2.49, 2.63, 2.56, 2.44], "In24–O231": [3.39, 3.41, 2.59, 2.28, 2.25, 2.29, 2.27], "In24–O248": [2.31, 2.31, 3.41, 3.49, 3.24, 3.3, 3.43], "In31–O117": [2.25, 2.26, 2.26, 2.26, 2.39, 2.52, 2.77], "In37–O72": [3.32, 3.31, 3.3, 3.33, 3.13, 2.65, 2.47], "In37–O100": [2.23, 2.23, 2.22, 2.2, 2.38, 3.14, 3.41], "In37–O218": [3.35, 3.33, 3.4, 3.49, 3.07, 2.36, 2.29], "In38–O138": [2.37, 2.37, 2.38, 2.4, 2.37, 2.38, 2.68], "In39–O72": [2.42, 2.44, 2.31, 2.27, 3.05, 3.28, 3.38], "In39–O117": [3.13, 3.12, 3.09, 3.15, 2.41, 2.2, 2.16], "Zn41–O81": [2.2, 2.2, 2.36, 2.37, 2.35, 2.4, 2.8], "Zn43–O85": [2.75, 2.74, 2.77, 2.77, 2.53, 2.34, 2.05], "Zn43–O104": [2.06, 2.06, 2.08, 2.1, 2.17, 2.36, 3.08], "Zn44–O104": [2.73, 2.73, 2.75, 2.74, 2.47, 2.26, 2.13], "O77–H272": [2.64, 2.54, 2.5, 0.98, 1.0, 1.0, 1.0], "H271–H272": [0.75, 0.75, 0.76, 1.62, 1.38, 1.28, 1.28]}}, "r²SCAN": {"distance_along_it_angstrom": [0.0, 1.21, 2.39, 4.07, 5.6, 7.08, 8.17], "uncorrected_energy_eV": [0.0, 0.02, 0.07, 0.6, 1.01, 0.9, 0.81], "lengths_angstrom": {"Ga10–O74": [2.76, 2.75, 2.74, 2.81, 2.73, 2.56, 2.16], "Ga10–O129": [2.03, 2.04, 2.05, 2.09, 2.13, 2.37, 3.09], "Ga18–O129": [2.8, 2.82, 2.82, 2.84, 2.79, 2.68, 2.15], "In22–O65": [2.39, 2.46, 2.49, 2.46, 2.67, 3.12, 3.16], "In22–O77": [2.24, 2.23, 2.23, 2.39, 2.91, 3.19, 3.22], "In22–H271": [3.51, 3.01, 3.56, 2.85, 2.0, 1.81, 1.8], "In24–O110": [3.32, 3.29, 3.0, 2.44, 2.6, 2.5, 2.45], "In24–O231": [3.35, 3.35, 3.14, 2.43, 2.27, 2.29, 2.28], "In24–O248": [2.31, 2.31, 2.55, 3.34, 3.19, 3.3, 3.36], "In31–O117": [2.26, 2.32, 2.36, 2.38, 2.38, 2.5, 2.59], "In37–O100": [2.23, 2.3, 2.35, 2.34, 2.41, 3.16, 3.3], "In37–O218": [3.3, 3.15, 3.05, 3.05, 2.96, 2.33, 2.29], "In39–O72": [2.49, 2.88, 3.06, 3.05, 3.08, 3.29, 3.34], "In39–O117": [3.04, 2.62, 2.39, 2.36, 2.35, 2.2, 2.18], "Zn41–O81": [2.2, 2.2, 2.26, 2.33, 2.36, 2.5, 2.8], "Zn43–O85": [2.66, 2.57, 2.52, 2.5, 2.43, 2.18, 2.06], "Zn43–O104": [2.06, 2.08, 2.11, 2.17, 2.2, 2.58, 2.96], "Zn44–O104": [2.65, 2.57, 2.49, 2.45, 2.36, 2.18, 2.12], "O77–H272": [2.64, 3.05, 2.57, 1.68, 1.01, 1.01, 1.01], "H271–H272": [0.75, 0.75, 0.75, 0.77, 1.33, 1.26, 1.26]}}}, "hydrogen's_vibrations_in_r²SCAN": {"moving_atoms_with_all_others_held": ["H271", "H272"], "harmonic_modes_per_cm": {"start": [339, 380, 540, 652, 808, 4183], "top": [615, 809, 953, 1139, 1318, 2593], "end": [512, 914, 1033, 1228, 1521, 2694], "H₂ in the gas": [4437]}, "note": "The top's unstable mode needs atoms that are held here, so it isn't among these, and the top's zero-point term keeps a mode too many.", "zero_point_energy_to_add_eV": {"barrier": {"H": 0.033, "D": 0.023}, "top_over_H₂_in_the_gas": {"H": 0.19, "D": 0.13}, "reverse_barrier": {"H": -0.03, "D": -0.021}, "reaction_energy": {"H": 0.062, "D": 0.044}}}, "rates": {"about": "Estimates as (kT/h) exp(−barrier/kT), with any zero-point term above, and with no entropy or tunnelling. They are for atoms that already lie as at that end, so the supply of a reactant isn't in them. A barrier under 0.15 eV has none, nor has a path with no top between its ends, or an end that is held or that lies over a dip. The isotope ratio is from the harmonic partition functions of the modes above. An error of 0.1 eV is a factor of 18 at 125 °C, and of 6 at 400 °C.", "forward at 125 °C": {"log10_per_second": {"HSE06": 0.5, "HISS": -0.8, "r²SCAN": -0.3, "r²SCAN+rVV10": -0.2, "RPBE": -0.3}, "spread_in_decades": 1.3, "rate_over_that_with_D_for_every_moving_H": 1.1}, "forward at 400 °C": {"log10_per_second": {"HSE06": 5.8, "HISS": 5.0, "r²SCAN": 5.3, "r²SCAN+rVV10": 5.4, "RPBE": 5.3}, "spread_in_decades": 0.8, "rate_over_that_with_D_for_every_moving_H": 1.2}, "reverse at 125 °C": {"log10_per_second": {"HSE06": 9.6, "HISS": 9.0, "r²SCAN": 10.6, "r²SCAN+rVV10": 10.9}, "spread_in_decades": 1.9, "rate_over_that_with_D_for_every_moving_H": 1.3}, "reverse at 400 °C": {"log10_per_second": {"HSE06": 11.2, "HISS": 10.8, "r²SCAN": 11.8, "r²SCAN+rVV10": 11.9}, "spread_in_decades": 1.1, "rate_over_that_with_D_for_every_moving_H": 1.1}}, "electrons_in_HSE06": {"gap of amorphous InGaZnO₄, eV": 2.62, "start": {"iao_charges": {"H271": 0.07, "H272": -0.01, "In22": 1.23, "O77": -0.85}}, "top": {"iao_charges": {"H271": -0.25, "H272": 0.33, "In22": 1.15, "O77": -0.76}, "localised orbitals over the valence edge of amorphous InGaZnO₄": [{"eV": 0.24, "spin": "both", "filling": 1.0, "largest_shares": {"H271": 0.19, "O231": 0.1, "O132": 0.05, "O246": 0.05}}]}, "end": {"iao_charges": {"H271": -0.21, "H272": 0.33, "In22": 1.08, "O77": -0.77}, "localised orbitals over the valence edge of amorphous InGaZnO₄": [{"eV": 0.25, "spin": "both", "filling": 1.0, "largest_shares": {"H271": 0.14, "O246": 0.09, "O231": 0.09, "O128": 0.06}}]}}, "ends_in_HSE06": {"start": [{"atom": "H271", "bonds_angstrom": {"H272": 0.754}}, {"atom": "H272", "bonds_angstrom": {"H271": 0.754}}, {"atom": "In22", "bonds_angstrom": {"O231": 2.066, "O203": 2.107, "O131": 2.174, "O64": 2.211, "O77": 2.229, "O65": 2.412}}, {"atom": "O77", "bonds_angstrom": {"Ga15": 1.829, "In28": 2.16, "In22": 2.229}, "bond_angles_degrees": [103.7, 104.4, 143.2]}], "end": [{"atom": "H271", "bonds_angstrom": {"In22": 1.787}}, {"atom": "H272", "bonds_angstrom": {"O77": 0.997}}, {"atom": "In22", "bonds_angstrom": {"H271": 1.787, "O203": 2.069, "O64": 2.082, "O131": 2.186, "O231": 2.198}}, {"atom": "O77", "bonds_angstrom": {"H272": 0.997, "Ga15": 1.875, "In28": 2.125}, "bond_angles_degrees": [99.7, 107.5, 115.0]}]}, "near_atoms_in_HSE06_angstrom": {"start": {"H272": [-1.03, -1.58, -0.17], "O77": [0.38, 0.64, -0.32], "H271": [-1.54, -1.87, -0.65], "In22": [-1.05, 1.01, 1.35], "In28": [1.0, -0.83, -1.77], "Ga15": [1.94, 1.38, 0.28], "O114": [-0.81, -0.42, -2.65], "O76": [1.28, -2.38, -0.3], "O203": [0.34, 0.17, 2.7], "Zn46": [-1.49, 1.32, -2.15], "O65": [-2.59, 1.37, -0.47], "O63": [3.0, -0.18, 0.68], "O131": [-1.24, 3.14, 1.01], "O100": [1.7, 2.55, 1.68], "In34": [-2.41, -2.54, 1.54], "O231": [-2.44, -0.47, 1.73], "O67": [-0.53, -2.98, 2.23], "O88": [2.96, 2.05, -1.08], "O94": [2.86, 0.01, -2.58], "Zn45": [0.44, 3.96, 0.72], "O128": [0.67, 3.79, -1.19], "Al181": [-1.84, -1.67, -3.3], "Zn48": [0.02, -4.12, 0.11], "O64": [-1.8, 2.02, 3.17], "O135": [-2.7, -2.69, -2.18], "In37": [1.35, 1.65, 3.68], "O256": [-4.09, -2.19, 0.28], "O121": [-2.03, -4.35, 0.04], "O110": [-1.35, -1.08, 5.01], "Ga17": [-2.7, 3.52, 2.71], "In24": [-4.56, -1.59, 4.14], "O72": [1.72, -0.84, 5.85], "O248": [4.32, -2.19, 4.82], "In38": [-2.12, -1.75, 6.84], "O218": [2.56, 2.2, 6.76], "O104": [-2.71, 0.49, 6.98], "In39": [0.96, 1.03, 7.19], "Ga10": [-4.52, 0.33, 6.39], "O81": [4.57, -0.12, 6.55], "O129": [-5.07, 2.28, 6.32], "Zn43": [-2.27, 2.34, 7.76], "Zn41": [4.84, -2.29, 6.78], "O138": [-2.52, -1.41, 9.16], "O85": [-3.9, 4.54, 7.58], "In31": [0.79, 3.95, 8.94], "Zn44": [-3.42, 0.44, 9.62], "O117": [1.73, 2.2, 10.0], "O74": [-5.03, -0.53, 9.06], "Ga18": [5.45, 4.13, 8.39]}, "top, those over 0.1 Å from the start": {"H272": [0.0, 0.0, 0.0], "O77": [0.59, 0.62, -0.52], "H271": [-1.01, -0.77, 0.55], "In22": [-1.23, 0.93, 1.72], "In28": [1.08, -0.94, -1.93], "Ga15": [2.07, 1.38, 0.35], "O203": [0.33, 0.23, 2.88], "Zn46": [-1.59, 1.22, -2.12], "O65": [-2.74, 1.29, -0.48], "O131": [-1.25, 2.92, 1.0], "In34": [-2.19, -2.37, 1.34], "O231": [-2.78, -0.4, 2.16], "O67": [-0.44, -2.93, 2.23], "Zn45": [0.4, 3.84, 0.77], "Zn48": [0.07, -4.2, 0.05], "O64": [-1.74, 2.17, 3.38], "In37": [1.39, 1.63, 3.93], "O110": [-1.5, -1.04, 4.95], "In24": [-3.9, -1.3, 3.9], "O72": [1.67, -0.93, 5.7], "O248": [4.17, -2.31, 4.85], "O104": [-2.8, 0.54, 7.12], "In39": [0.95, 1.32, 7.63], "Zn43": [-2.42, 2.55, 7.82], "Zn41": [4.93, -2.44, 6.59], "In31": [0.74, 4.17, 8.9], "Zn44": [-3.39, 0.45, 9.51], "O117": [1.66, 2.15, 9.78]}, "end, those over 0.1 Å from the start": {"H272": [-0.01, 0.4, -0.13], "O77": [0.65, 0.8, -0.76], "H271": [-0.64, -0.24, 0.79], "In22": [-1.03, 1.0, 2.02], "In28": [1.07, -0.9, -1.96], "Ga15": [2.09, 1.44, 0.25], "O203": [0.49, 0.34, 3.26], "O65": [-2.79, 1.34, -0.62], "O131": [-1.37, 2.97, 1.15], "O100": [1.63, 2.6, 1.53], "In34": [-2.36, -2.49, 1.4], "O231": [-2.71, -0.41, 2.12], "O67": [-0.5, -2.86, 2.13], "O88": [3.1, 2.06, -1.13], "O94": [2.93, -0.01, -2.66], "Zn45": [0.31, 3.87, 0.72], "Zn48": [0.0, -4.14, 0.01], "O64": [-1.78, 2.17, 3.57], "In37": [1.57, 1.33, 4.69], "O110": [-1.59, -1.04, 4.85], "In24": [-3.84, -1.23, 3.91], "O72": [1.79, -0.91, 5.7], "O248": [4.12, -2.56, 4.81], "In38": [-2.05, -1.85, 6.72], "O218": [2.43, 2.13, 6.66], "O104": [-2.79, 0.17, 7.23], "In39": [0.87, 1.44, 7.94], "Ga10": [-4.6, -0.23, 6.72], "O129": [-5.35, 2.79, 6.43], "Zn43": [-2.45, 3.13, 7.99], "Zn41": [4.93, -2.97, 6.44], "O138": [-2.44, -1.52, 9.35], "In31": [0.76, 4.48, 8.77], "Zn44": [-3.13, 0.4, 9.33], "O117": [1.67, 2.09, 9.84], "O74": [-4.91, -0.58, 8.89], "Ga18": [5.36, 4.09, 8.13]}}, "run_times": ["r²SCAN relaxation in our DFT code (270 atoms): 71 s on 16 vCPUs (AMD EPYC).", "r²SCAN single point with a search for lower states in our DFT code, 4 runs (270 to 272 atoms): 135 to 199 s each on 16 vCPUs (AMD EPYC, Intel Xeon).", "sketches of the reaction's routes from a model of springs: 6 s on 2 vCPUs (AMD EPYC).", "searches for saddles and their ends with a learned potential, and not DFT (272 atoms): 29 s on one shared H100.", "r²SCAN single point in our DFT code, 2 runs (272 atoms): 84 to 97 s each on 16 vCPUs (Intel Xeon).", "r²SCAN relaxation of a reaction's end in our DFT code, 4 runs (272 atoms): 65 to 200 s each on 16 vCPUs (AMD EPYC).", "r²SCAN elastic band in our DFT code (272 atoms): 876 s on 16 vCPUs (AMD EPYC).", "HSE06 relaxation in our DFT code (270 atoms): 19 s on one H200.", "HSE06 single point with a search for lower states in our DFT code, 4 runs (270 to 272 atoms): 35 to 43 s each on one H200.", "HSE06 relaxation of a reaction's end in our DFT code, 2 runs (272 atoms): 15 s each on one H200.", "HSE06 elastic band in our DFT code (272 atoms): 167 s on one H200.", "HISS single point with a search for lower states in our DFT code, 3 runs (272 atoms): 58 to 77 s each on one H200.", "HISS single point with a search for lower states in our DFT code (270 atoms): 63 s on one H100.", "RPBE single point with a search for lower states in our DFT code, 4 runs (270 to 272 atoms): 80 to 240 s each on 16 vCPUs (AMD EPYC, Intel Xeon).", "r²SCAN+rVV10 single point with a search for lower states in our DFT code, 4 runs (270 to 272 atoms): 106 to 174 s each on 16 vCPUs (AMD EPYC, Intel Xeon).", "r²SCAN displacements of hydrogen in our DFT code, 3 runs (272 atoms): 392 to 926 s each on 16 vCPUs (AMD EPYC, Intel Xeon)."]}